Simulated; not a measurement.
{"formula": "Li2MgSi", "space_group": "P-43m", "property": "point defect", "of": {"defect": "B on Si's site"}, "method": {"name": "HSE06 supercell at one k-point, with the atoms held where r²SCAN left them after a search in PBEsol, and corrected for its size", "program": "VASP 6.6.1, with our DFT code for the band gap and the permittivities, and pydefect 0.10.1 for the correction"}, "notes": ["Charges from +1 to −1 were calculated, in a supercell of 64 atoms whose images lie 11.0 Å apart. There, at one mean-value k-point, away from Γ, VASP relaxed eight defect structures with PBEsol, and then, with r²SCAN, the best at each charge that the defect held. A relaxation stops, often at its first step in the second functional, once it is predicted to gain under 4 meV more in the first or 8 meV in the second, and that gain is counted. One that runs out of steps may have up to 50 meV left. The size correction (after Kumagai and Oba) uses a static permittivity of 25, from our DFT code's perturbation theory with r²SCAN. That functional gives this crystal a direct gap of only 0.46 eV, so the permittivity is a rough one, from a coarse k-mesh that avoids the points of high symmetry.", "Only the nearest neighbours are listed, so longer bonds may be left out.", "A shallow level's depth isn't the hybrid's own, since the model takes its mass and permittivity from the study in r²SCAN.", "The remaining notes are on the crystal's structure and ground state.", "A real form can lie above another if it is made at high pressure or temperature. DFT can also misrank two forms, as r²SCAN puts rutile above anatase, and hcp Co above bcc."], "caution": "The crystal's structure or ground state is in some doubt; see the notes after the results.", "structure": {"cell": {"a": 6.348}, "sites": [["Li", "1a", 0, 0, 0], ["Li", "3d", 0.5, 0, 0], ["Li", "4e", 0.227, 0.227, 0.227], ["Mg", "1b", 0.5, 0.5, 0.5], ["Mg", "3c", 0, 0.5, 0.5], ["Si", "4e", 0.7526, 0.7526, 0.7526]], "relaxed_in": "r²SCAN", "starting_structure": "a calculated one from the Materials Project"}, "values": {"host_band_gap_eV": 0.49, "stable_charges": [0, -1], "transition_levels": [{"charges": "0/-1", "above_valence_band_eV": 0.0, "below_conduction_band_eV": 0.49, "kind": "shallow acceptor"}]}, "ground_state": {"method": "r²SCAN", "program": "our DFT code", "energy_above_hull_meV_per_atom": 7, "magnetic_order": "none"}, "notes_on_the_results": {"notes": ["VASP then ran HSE06 on two of the defect's structures and on the perfect cell, with the atoms held. Those are the states that were stable in r²SCAN or might become so, and the hybrid hasn't tested any other charge. The valence-band top is the perfect cell's highest level, moved by r²SCAN's step from its k-point to the true top, and the gap of 0.5 eV is HSE06's by our DFT code.", "As the Fermi level rises through the gap, the defect's charge goes from 0 to −1. (0/−1) is shallow: no deeper state of its hole was found, and a hydrogen-like model with a calculated band mass of 0.27 free-electron masses binds it by under 0.01 eV. No positive state was found to be stable in the gap.", "Counting from the valence-band top, the study from r²SCAN's energies, in the same gap, has (0/−1) shallow, under 0.01 eV from the valence-band top by a hydrogen-like model.", "At a charge of −1, it has 4 Mg at 2.45 to 2.52 Å and 4 Li at 2.50 to 2.71 Å, where Si had 7 Li at 2.72 to 3.02 Å and 4 Mg at 2.76 Å (of which 3 Li are now 3.25 Å away).", "The remaining notes are on the crystal's structure and ground state.", "The crystal lies 7 meV per atom above another structure of this formula, one from our own calculations in space group P6_3mc.", "In r²SCAN, a gap as narrow as this crystal's is often half the real one, or less."], "on_the_method": {"known_error": "Only two deep acceptors' levels were checked, which were 0.06 and 0.13 eV deeper than measured."}}, "run_times": {"this_property": ["Our DFT code, r²SCAN single point (16 atoms, 54 k-points): 8 s on 4 vCPUs (AMD EPYC).", "Our DFT code, HSE06 single point with band energies (16 atoms, 54 k-points, bands at 2 k-points): 37 s on 16 vCPUs (AMD EPYC).", "Our DFT code, r²SCAN single point with band energies (16 atoms, 5×5×5 k-mesh, bands at 4 k-points): 8 s on 4 vCPUs (AMD EPYC).", "Our DFT code, r²SCAN DFPT permittivity and Born charges with their ground state (16 atoms, 32 k-points): 2.0 min on 4 vCPUs (AMD EPYC).", "Our DFT code, r²SCAN DFPT Γ-point phonons with their ground state (16 atoms, 32 k-points): 2.8 min on 16 vCPUs (AMD EPYC).", "pydefect, finite-size charge corrections, 8 runs: 2 to 3 s each on 4 vCPUs (AMD EPYC), summing to 19 s.", "Its runs, timed or not, include those on the perfect crystal, and the semilocal search for the defect's structures."]}}